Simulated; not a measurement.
{"layers_of": "C", "formula": "C", "series": "Only the coverage changes.", "face": "Co(0001)", "about": "Part of a network of reactions for the thermal atomic layer deposition of Co on itself. The slab was cut from the crystal at rev-vdW-DF2's lattice (a = 2.478, c = 4.003 Å), and is 6.0 Å thick, with its lowest 50% of atoms held. It's a magnet in rev-vdW-DF2, with up to 1.7 μB on an atom, and the learned potentials that proposed its structures take no spin. In rev-vdW-DF2's tests of this slab with Cl, CO and an adatom, a finer k-mesh than the energies' moved an energy of adsorption by up to 0.02 eV (1.2%), a wider cell (where the site was the same) by 0.01 eV (0.7%), and more held layers by 0.02 eV (0.9%), where the percentages are of those energies' mean size. r²SCAN+rVV10 makes the clean slab a stronger magnet than rev-vdW-DF2 does (1.80 μB an atom against 1.67), and can stand apart on it: counted from CH₄ and H₂, it puts a C atom 0.67 eV higher, against at most 0.13 on the pure metals without spin.", "method": "Plane-wave PAW DFT in our DFT code. rev-vdW-DF2 made the structures and vibrations, from starts that learned potentials proposed, and r²SCAN+rVV10, optB88-vdW and RPBE are single points on those structures. optB88-vdW is close kin to rev-vdW-DF2, so their agreement shows little. RPBE has no dispersion, so it binds large fragments too weakly, to the slab and to each other. A star marks what is adsorbed. Energies are electronic, with no zero-point energy unless they say so. PET-MAD ran with D3 dispersion. The slab is Co64, with its lowest 32 atoms held, in a cell of 0.85 nm² by 20 Å, with a dipole correction. Its k-mesh is 2×2 shifted for structures and 3×3 shifted for energies, which are extrapolated from a Gaussian smearing of 0.2 eV. Each energy had a search for lower electronic states. rev-vdW-DF2's also tested for a magnet, and the other methods have spin only where it found one. Each layer is the lowest that was found with every copy whole and touching the slab, and with no atom of the slab over about 1.8 Å from its site. It has to repeat with the cell, so an order that doesn't fit is missed. Copies may not come within bonding distance, of about 1.25 single bonds, except by metal, Si or B atoms, or as bare P. Nothing here tests a layer against breaking up, or against a compound of the film.", "known_errors": ["Against 9 binding energies of H, O and small molecules on Ru, Rh and Ir, derived from measurements, the mean absolute error was 0.33 eV (29% of the mean size) in rev-vdW-DF2, 0.49 (43%) in r²SCAN+rVV10, 0.33 (29%) in optB88-vdW and 0.29 (25%) in RPBE. In rev-vdW-DF2, all of them were too strong. RPBE's error is mostly that of NH₃ and two alkanes, which it binds too weakly or not at all. In rev-vdW-DF2, 7 differences between them of over 0.2 eV (0.61 on average) were 25% off, and 100% had the right sign. So rev-vdW-DF2 missed our pass mark (0.2 eV and 25%, with differences under 50% off and 85% right in sign). Trends between faces are barely tested. No measured case had a halogen, a precursor or a large ligand, or was on Mo or a compound.", "Against the 7 densest layers seen in vacuum on Ru and Rh, the mean absolute error was 0.10 of a layer (17% of the mean size) in rev-vdW-DF2, 0.14 (23%) in r²SCAN+rVV10, 0.10 (17%) in optB88-vdW and 0.08 (14%) in RPBE. Ours end where one more molecule binds by under 30 kT, partly at assumed temperatures, and Cl's and Br's were 56% and 31% too dense in rev-vdW-DF2, though slow sticking may limit the measured ones. Against 2 measured falls of binding with coverage on Ru, the mean absolute error was 0.18 eV (41% of the mean size) in rev-vdW-DF2, 0.15 (34%) in r²SCAN+rVV10, 0.18 (40%) in optB88-vdW and 0.07 (16%) in RPBE. So rev-vdW-DF2 met our pass mark (20% in the layers, and 0.2 eV and 50% in the falls). No measured case was of a large ligand, or on Mo or a compound.", "For 42 random fragments and faces, a search twice as long from another seed differed by 0.010 eV a copy on average over 216 counts (4% of their mean change with coverage), and 0.24 at worst, where no atom of the slab had moved by over 0.8 Å. Where one had, it was 0.037 eV a copy on average over 69 counts (11% of their mean change with coverage), and 0.23 at worst.", "In 54 random cases with no spin in the narrower cells, VASP's r²SCAN+rVV10 gave the changes in a copy's mean energy with coverage within 0.011 eV of this program's on average (2.4% of their mean size), and 0.05 eV at worst."], "search": "At each count the learned potential PET-MAD began 64 to 128 relaxations, of ordered and random arrangements and of changes to the lowest. Another learned potential also ranked the lowest, with short anneals. DFT relaxed up to 4 of each count, and a lower one may exist.", "reaction": "CH4(g) → C* + 2 H2(g)", "how_to_read": "A further copy's energy is the mean for those added since the row before. Structures have z from the clean slab's highest atom. Only the last listed copy vibrates, with everything else still, and it needn't be a typical one.", "clean_face_in_rev-vdW-DF2": {"sides_Å": [[9.91, 0.0], [-4.96, 8.58]], "repeats_of_its_smallest_cell": 16, "work_function_eV": 5.21, "highest_atoms_Å": "Co 0.00 1.43 -1.94; Co -1.24 3.57 -1.94; Co -2.48 5.72 -1.94; Co -3.72 7.87 -1.94; Co 2.48 1.43 -1.94; Co 1.24 3.57 -1.94; Co 0.00 5.72 -1.94; Co -1.24 7.87 -1.94; Co 4.96 1.43 -1.94; Co 3.72 3.57 -1.94; Co 2.48 5.72 -1.94; Co 1.24 7.87 -1.94; Co 7.44 1.43 -1.94; Co 6.20 3.58 -1.94; Co 4.96 5.72 -1.94; Co 3.72 7.87 -1.94; Co 1.24 0.71 0.00; Co 0.00 2.86 0.00; Co -1.24 5.01 0.00; Co -2.48 7.15 0.00; Co 3.72 0.72 0.00; Co 2.47 2.86 0.00; Co 1.24 5.01 0.00; Co 0.00 7.15 0.00; Co 6.19 0.71 0.00; Co 4.95 2.86 0.00; Co 3.72 5.01 0.00; Co 2.48 7.15 0.00; Co 8.67 0.71 0.00; Co 7.43 2.86 0.00; Co 6.19 5.01 0.00; Co 4.95 7.15 0.00"}, "layers": [{"copies": 1, "per_nm²": 1.2, "each_further_copy_eV": {"rev-vdW-DF2": 1.84, "r²SCAN+rVV10": 2.51, "optB88-vdW": 1.88, "RPBE": 2.35, "range": "0.67 eV, 31% of their mean size (0.67 eV without RPBE)", "signs": "agree"}, "in_rev-vdW-DF2": {"copies_by_their_bonds": {"C to 3 Co": 1}, "bonds_to_the_slab_Å": {"C–Co": "1.77 to 1.78"}, "mean_bader_charge_e": -0.63, "work_function_eV": 5.32, "moment_of_the_cell_μB": {"clean": 106.89, "with_it": 104.6}, "largest_move_of_a_slab_atom_Å": 0.09, "the_last_copy's_wavenumbers_cm-1": "475 490 573", "structure_Å": "C -0.01 5.73 0.98"}}, {"copies": 4, "per_nm²": 4.7, "each_further_copy_eV": {"rev-vdW-DF2": 1.88, "r²SCAN+rVV10": 2.53, "optB88-vdW": 1.92, "RPBE": 2.38, "range": "0.65 eV, 30% of their mean size (0.65 eV without RPBE)", "signs": "agree"}, "mean_of_all_copies_eV": {"rev-vdW-DF2": 1.87, "r²SCAN+rVV10": 2.53, "optB88-vdW": 1.91, "RPBE": 2.37}, "in_rev-vdW-DF2": {"copies_by_their_bonds": {"C to 3 Co": 4}, "bonds_to_the_slab_Å": {"C–Co": "1.77 to 1.78"}, "to_the_nearest_other_copy_Å": "4.96", "mean_bader_charge_e": -0.61, "work_function_eV": 5.73, "moment_of_the_cell_μB": {"clean": 106.89, "with_it": 97.8}, "largest_move_of_a_slab_atom_Å": 0.06, "the_last_copy's_wavenumbers_cm-1": "461 469 591", "structure_Å": "C 0.00 5.72 1.00; C 7.43 1.43 1.00; C 4.95 5.72 1.00; C 2.48 1.43 1.00"}}, {"copies": 6, "per_nm²": 7.1, "mean_of_all_copies_eV": {"rev-vdW-DF2": 1.76, "r²SCAN+rVV10": 2.29, "optB88-vdW": 1.8, "RPBE": 2.25}, "in_rev-vdW-DF2": {"copies_by_their_bonds": {"C to 4 Co": 4, "C to 6 Co": 2}, "bonds_to_the_slab_Å": {"C–Co": "1.80 to 2.16"}, "to_the_nearest_other_copy_Å": "2.86 to 3.23", "copies_under_a_slab_atom": 1, "mean_bader_charge_e": -0.8, "work_function_eV": 5.35, "moment_of_the_cell_μB": {"clean": 106.89, "with_it": 94.62}, "largest_move_of_a_slab_atom_Å": 1.42, "the_last_copy_is_bonded": "C to 4 Co", "the_last_copy's_wavenumbers_cm-1": "445 505 692", "structure_Å": "C 1.62 1.87 1.11; C 4.42 1.77 0.31; C 1.91 8.90 -0.42; C -1.23 7.67 1.01; C -0.25 4.47 0.72; C 6.48 3.64 1.04"}}, {"copies": 8, "per_nm²": 9.4, "mean_of_all_copies_eV": {"rev-vdW-DF2": 1.69, "r²SCAN+rVV10": 2.17, "optB88-vdW": 1.75, "RPBE": 2.18}, "in_rev-vdW-DF2": {"copies_by_their_bonds": {"C to 4 Co": 3, "C to 6 Co": 2, "C to 7 Co": 2, "C to 5 Co": 1}, "bonds_to_the_slab_Å": {"C–Co": "1.77 to 2.29"}, "to_the_nearest_other_copy_Å": "2.83 to 3.46", "copies_under_a_slab_atom": 3, "mean_bader_charge_e": -0.85, "work_function_eV": 5.47, "moment_of_the_cell_μB": {"clean": 106.89, "with_it": 91.58}, "largest_move_of_a_slab_atom_Å": 1.48, "the_last_copy_is_bonded": "C to 5 Co", "the_last_copy's_wavenumbers_cm-1": "313 592 778", "structure_Å": "C 2.05 2.53 -0.50; C 2.59 8.82 -0.44; C 4.60 6.82 -0.49; C -2.77 7.87 1.35; C 1.33 5.87 -0.44; C 4.87 1.60 1.50; C 5.79 4.94 1.32; C -1.23 3.57 0.58"}}, {"copies": 10, "per_nm²": 11.8, "mean_of_all_copies_eV": {"rev-vdW-DF2": 1.64, "r²SCAN+rVV10": 2.13, "optB88-vdW": 1.7, "RPBE": 2.14}, "in_rev-vdW-DF2": {"copies_by_their_bonds": {"C to 4 Co": 4, "C to 5 Co": 3, "C to 6 Co": 2, "C to 7 Co": 1}, "bonds_to_the_slab_Å": {"C–Co": "1.77 to 2.30"}, "to_the_nearest_other_copy_Å": "2.75 to 3.02", "copies_under_a_slab_atom": 3, "mean_bader_charge_e": -0.8, "work_function_eV": 5.45, "moment_of_the_cell_μB": {"clean": 106.89, "with_it": 85.18}, "largest_move_of_a_slab_atom_Å": 1.53, "the_last_copy_is_bonded": "C to 4 Co", "the_last_copy's_wavenumbers_cm-1": "450 540 687", "structure_Å": "C 0.58 5.80 1.44; C -2.20 5.42 0.23; C 1.59 2.84 1.44; C -0.03 7.77 -0.55; C 6.83 2.01 0.64; C 0.31 0.91 -0.05; C -4.58 6.74 -0.58; C 4.08 4.13 0.28; C 2.88 7.87 0.23; C 2.86 -0.31 1.42"}}, {"copies": 12, "per_nm²": 14.1, "mean_of_all_copies_eV": {"rev-vdW-DF2": 1.67, "r²SCAN+rVV10": 2.17, "optB88-vdW": 1.72, "RPBE": 2.17}, "in_rev-vdW-DF2": {"copies_by_their_bonds": {"C to 4 Co": 4, "C to 6 Co": 4, "C to 5 Co": 2, "C to 3 Co": 1, "C to 7 Co": 1}, "bonds_to_the_slab_Å": {"C–Co": "1.77 to 2.26"}, "to_the_nearest_other_copy_Å": "2.78 to 2.91", "copies_under_a_slab_atom": 5, "mean_bader_charge_e": -0.78, "work_function_eV": 5.71, "moment_of_the_cell_μB": {"clean": 106.89, "with_it": 80.44}, "largest_move_of_a_slab_atom_Å": 1.55, "the_last_copy_is_bonded": "C to 4 Co", "the_last_copy's_wavenumbers_cm-1": "468 559 673", "structure_Å": "C -3.82 8.02 1.98; C -1.41 7.46 -0.04; C 1.50 2.82 1.39; C -4.40 6.57 -0.47; C 0.47 0.76 -0.40; C -2.49 5.07 1.08; C 0.61 6.15 1.50; C 4.22 4.08 0.23; C 6.91 2.25 -0.50; C -0.16 4.30 -0.57; C 2.97 7.92 0.22; C 4.94 1.02 1.19"}}], "denser_layers": "With 13 copies DFT's relaxations left no such layer: one of the slab's atoms left its site (2 starts). So the last row is where the search ended, and a real layer may saturate before or after it.", "unevenness": "In rev-vdW-DF2 these counts lie above patches of a thinner and a denser layer: 4 (0.91 eV a cell), 6 (0.71 eV a cell), 8 (0.41 eV a cell). Either the copies gather into islands, or the denser layer rebuilds the face, or the cell or the search missed a lower arrangement.", "whether_the_methods_agree_on_further_copies": {"margin_eV": 0.05, "on_each_member's_sign": {"agree": 2, "disagree": 0}, "on_each_pair's_order": {"agree": 0, "disagree": 0, "too_close_to_tell": 1}}, "doubts": ["Some of these results are doubtful; see the notes after them."], "notes_on_the_results": {"doubts": ["The layer of 4 changes the cell's moment by -9.1 μB in rev-vdW-DF2, but by -6.7 in r²SCAN+rVV10, so their magnetic states may differ.", "The layer of 6 changes the cell's moment by -12.3 μB in rev-vdW-DF2, but by -8.0 in r²SCAN+rVV10, so their magnetic states may differ.", "The layer of 8 changes the cell's moment by -15.3 μB in rev-vdW-DF2, but by -9.9 in r²SCAN+rVV10, so their magnetic states may differ.", "The layer of 10 changes the cell's moment by -21.7 μB in rev-vdW-DF2, but by -16.1 in r²SCAN+rVV10, so their magnetic states may differ.", "The layer of 12 changes the cell's moment by -26.5 μB in rev-vdW-DF2, but by -20.7 in r²SCAN+rVV10, so their magnetic states may differ.", "With 6, 8, 10, 12 in the cell, atoms of the slab move by up to 1.6 Å, which the listed structures don't show. So those energies include a lifting of atoms or a rebuilding of the face, which wasn't searched for itself. They can lie several eV a cell above the lowest, so no further copy's energy is listed between such a row and the next."]}, "run_times": ["a search for a fragment's layers with the learned potential PET-MAD (80 atoms): 2,467 s on 16 vCPUs (Intel Xeon).", "anneals by molecular dynamics, and relaxations with a learned potential, and not DFT, 8 runs (65 to 80 atoms): 93 to 130 s each on one shared H100.", "relaxations with a learned potential, and not DFT, 8 runs (65 to 80 atoms): 1 to 4 s each on one shared H100.", "rev-vdW-DF2 relaxation of a slab in our DFT code, 28 runs (64 to 80 atoms): 81 to 841 s each on 16 vCPUs (AMD EPYC, Intel Xeon).", "rev-vdW-DF2 single point on a slab in our DFT code, with a search for lower electronic states, 8 runs (64 to 76 atoms): 163 to 418 s each on 16 vCPUs (AMD EPYC, Intel Xeon).", "r²SCAN+rVV10 single point on a slab in our DFT code, with a search for lower electronic states, 7 runs (64 to 76 atoms): 217 to 677 s each on 16 vCPUs (AMD EPYC, Intel Xeon).", "optB88-vdW single point on a slab in our DFT code, with a search for lower electronic states, 7 runs (64 to 76 atoms): 120 to 530 s each on 16 vCPUs (AMD EPYC, Intel Xeon).", "RPBE single point on a slab in our DFT code, with a search for lower electronic states, 7 runs (64 to 76 atoms): 128 to 315 s each on 16 vCPUs (AMD EPYC, Intel Xeon).", "rev-vdW-DF2 force constants of an adsorbate by finite differences in our DFT code, 6 runs (65 to 76 atoms): 113 to 413 s each on 16 vCPUs (AMD EPYC, Intel Xeon)."]}